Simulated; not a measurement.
{"material": "VPd₃ on ZnO(10-10)", "family": "contacts to zinc oxide and gallium oxide", "design": {"semiconductor": "ZnO", "face": "(10-10)", "contact": "VPd3"}, "name": "VPd₃ on ZnO(10-10)", "semiconductor": "ZnO", "semiconductor_face": "(10-10)", "contact": "VPd3", "contact_structure": "relaxed from COD 2311010", "contact_space_group": "I4/mmm", "spin": "none, so any magnetic order is left out", "terminating_element": null, "segregated_element": null, "method": "Periodic cells of alternating semiconductor and contact, each with two interfaces and its own orientation of the contact, which takes the strain. The learned potential PET-MAD chose each cell's endings and arrangement. Our DFT code then relaxed all but the semiconductor's middle in r²SCAN (PAW, 480 eV). A barrier joins r²SCAN's Fermi level to the bulk's HSE06 band edges through the electrostatic potential in that middle, with spin–orbit coupling in the valence edge. It and the interface energy are means of the cell's two interfaces. The interface energy is against the bulk semiconductor and the strained contact, whose strain energy is the learned potential's, at the chemical potentials given, which are in the middle of any range that is left free, and against the pure element for any added atoms. That with no reservoir has each cell at the potentials that favour it least, of those that the two crystals allow. A relaxation has settled once its forces are under 0.12 eV/Å and the next step promises under 0.03 eV, or once they are under 0.35 eV/Å and two steps have gained under 0.03 eV.", "check_against_measurements": {"summary": "This method failed its comparison with measurements on such contacts. Against published electron barriers of 28 contacts on ZnO and β-Ga₂O₃, it was 0.57 eV off (root mean square), and 0.28 eV too low on average. The difference between two contacts was 0.75 eV off, which is worse than the 0.25 eV of predicting none, as it makes barriers vary with the metal far more than measured ones do. Compounds and interface energies are unchecked. That comparison came before the search was made to favour stoichiometric faces, and a rerun of most of its cases was still worse than predicting none. The calculated gaps of ZnO and β-Ga₂O₃ are only 2.50 and 4.19 eV, against a measured 3.35 (as quoted in Allen's thesis, University of Canterbury, 2008) and 4.88 (as quoted by Mock et al., Physical Review B 96, 245205, 2017), so hole barriers are probably too low. So these values are this method's, and aren't known to be a real contact's.", "properties": {}}, "notes": ["with one cell, the barrier is that of the arrangement found, and another search could give a different one", "every interface is clean and at 0 K; the search lets the outer 3 to 4 Å of each crystal mix, which for a reactive metal can take up most or all of the contact, as that may be only 11 Å thick", "the search is short and can miss the lowest arrangement, and the barriers have no image lowering or band bending", "the k-mesh is shifted to leave out the zone's centre, so states at a band's very edge aren't sampled; a negative barrier means that the Fermi level lies in the band, and its size is rough", "VASP supplied the band edges' small steps from the k-mesh to the true extrema, and the spin–orbit shift", "in choosing the cells, any more or less O than a stoichiometric face has was priced at whichever end of the semiconductor's range of chemical potentials favours it least"], "caution": "Some of these results are doubtful; see the notes after them.", "electron_barrier_eV": -0.2, "hole_barrier_eV": 2.7, "hse06_band_gap_eV": 2.5, "interface_energy_J_per_m2": 0.89, "interface_energy_with_no_reservoir_J_per_m2": 0.89, "values_are": "means over the cells", "cells_without_a_result": 0, "barrier_standard_error_eV": 0.27, "barrier_standard_error_is": "from the 0.27 eV by which such a contact's cells usually scatter", "chemical_potentials_against_the_elements_eV": {"Zn": -1.64, "O": -1.64, "V": -0.49, "Pd": -0.16}, "cells": [{"contact_face": "(112)", "contact_strains_percent": [2.7, -3.8], "area_angstrom2": 50.8, "formula": "O54Pd36V12Zn54", "electron_barrier_eV": -0.2, "hole_barrier_eV": 2.7, "interface_energy_J_per_m2": 0.89, "k_mesh": [6, 4, 1], "largest_force_eV_per_angstrom": 0.066, "relaxation_settled": true, "thickest_mixed_layer_angstrom": 0.0, "contact_atoms": 48, "contact_atoms_over_3.6_angstrom_from_the_semiconductors": 32, "structure_from_the_learned_potential": {"lattice_angstrom": [[0.0, 5.226, 0.0], [-9.716, 0.0, 0.0], [-2.287, 0.013, 39.425]], "species": ["V", "Pd", "Pd", "Pd", "Pd", "V", "Pd", "Pd", "Pd", "Pd", "Pd", "Pd", "Pd", "Pd", "V", "V", "Zn", "O", "O", "Zn", "Zn", "O", "O", "Zn", "O", "O", "Zn", "Zn", "O", "O", "Zn", "O", "Zn", "Zn", "O", "Zn", "Zn", "O", "O", "Zn", "O", "O", "O", "Zn", "Zn", "Zn", "Zn", "O", "Zn", "O", "Zn", "O", "Zn", "O", "Zn", "O", "Zn", "O", "Zn", "O", "Zn", "O", "Zn", "O", "Zn", "O", "Zn", "O", "Zn", "O", "Zn", "O", "Zn", "O", "Zn", "O", "Zn", "O", "Zn", "O", "Zn", "O", "Zn", "O", "Zn", "O", "Zn", "O", "Zn", "O", "Zn", "O", "Zn", "O", "Zn", "Zn", "Zn", "O", "O", "O", "Zn", "O", "O", "Zn", "Zn", "O", "Zn", "Zn", "O", "Zn", "O", "O", "Zn", "Zn", "O", "O", "Zn", "O", "O", "Zn", "O", "Zn", "O", "Zn", "V", "V", "Pd", "Pd", "Pd", "Pd", "Pd", "Pd", "Pd", "Pd", "V", "Pd", "Pd", "Pd", "Pd", "V", "V", "V", "Pd", "Pd", "Pd", "Pd", "Pd", "Pd", "V", "V", "Pd", "Pd", "Pd", "Pd", "Pd", "Pd"], "cartesian_positions_angstrom": [[-1.397, 3.105, -16.395], [-1.38, 0.511, -16.414], [-3.763, 4.432, -16.443], [-6.264, 0.456, -16.357], [-3.852, 1.8, -16.431], [-6.246, 3.116, -16.315], [-8.648, 1.785, -16.331], [-8.691, 4.401, -16.306], [-2.3, 1.784, -14.264], [-4.614, 3.214, -14.246], [-2.154, 4.404, -14.19], [-6.923, 1.785, -14.134], [-7.027, 4.392, -14.074], [-9.551, 3.04, -14.053], [-4.629, 0.445, -13.854], [-9.661, 0.494, -13.125], [-1.51, 2.85, -12.152], [-4.594, 0.557, -12.131], [-8.264, 0.419, -12.103], [-8.034, 2.836, -12.119], [-5.342, 2.499, -12.07], [-1.247, 0.654, -12.002], [-4.908, 3.144, -10.314], [-4.825, 5.113, -10.272], [-1.634, 3.214, -10.276], [-8.098, 3.188, -10.235], [-8.098, 5.174, -10.179], [-1.598, 5.191, -10.181], [-6.436, 0.561, -9.377], [-3.241, 0.573, -9.357], [-3.265, 2.546, -9.363], [-9.699, 0.596, -9.284], [-0.02, 2.566, -9.304], [-6.492, 2.533, -9.272], [-3.249, 3.206, -7.522], [-6.467, 5.192, -7.445], [-3.24, 5.187, -7.446], [-0.008, 3.216, -7.469], [-6.478, 3.213, -7.464], [-9.714, 5.193, -7.395], [-4.854, 0.61, -6.548], [-8.078, 0.613, -6.54], [-1.632, 0.612, -6.537], [-1.638, 2.592, -6.531], [-4.848, 2.589, -6.523], [-8.105, 2.591, -6.514], [-4.858, 0.003, -4.651], [-4.856, 3.247, -4.686], [-1.621, -0.001, -4.645], [-1.622, 3.245, -4.688], [-8.095, 0.002, -4.646], [-8.098, 3.249, -4.678], [-6.478, 2.62, -3.74], [-6.478, 0.64, -3.74], [-3.239, 2.62, -3.74], [-3.239, 0.64, -3.74], [0.0, 2.62, -3.74], [0.0, 0.64, -3.74], [-3.239, 0.008, -1.87], [-3.239, 3.253, -1.87], [0.0, 0.008, -1.87], [0.0, 3.253, -1.87], [-6.478, 0.008, -1.87], [-6.478, 3.253, -1.87], [-4.858, 2.62, -0.935], [-4.858, 0.64, -0.935], [-1.619, 2.62, -0.935], [-1.619, 0.64, -0.935], [-8.097, 2.62, -0.935], [-8.097, 0.64, -0.935], [-1.619, 0.008, 0.935], [-1.619, 3.253, 0.935], [-8.097, 0.008, 0.935], [-8.097, 3.253, 0.935], [-4.858, 0.008, 0.935], [-4.858, 3.253, 0.935], [-3.239, 2.62, 1.87], [-3.239, 0.64, 1.87], [0.0, 2.62, 1.87], [0.0, 0.64, 1.87], [-6.478, 2.62, 1.87], [-6.478, 0.64, 1.87], [0.0, 0.008, 3.74], [0.0, 3.253, 3.74], [-6.478, 0.008, 3.74], [-6.478, 3.253, 3.74], [-3.239, 0.008, 3.74], [-3.239, 3.253, 3.74], [-1.622, 2.617, 4.646], [-1.619, 0.638, 4.677], [-8.095, 2.614, 4.646], [-8.095, 0.634, 4.687], [-4.858, 2.618, 4.653], [-4.86, 0.636, 4.685], [-1.612, 5.211, 6.515], [-4.868, 5.209, 6.524], [-8.079, 5.211, 6.532], [-8.083, 3.231, 6.536], [-1.638, 3.233, 6.538], [-4.86, 3.23, 6.547], [-0.003, 2.59, 7.395], [-3.238, 0.61, 7.465], [-9.709, 0.612, 7.468], [-6.475, 2.584, 7.445], [-3.248, 2.59, 7.449], [-6.468, 0.602, 7.52], [-3.224, 5.162, 9.275], [-9.698, 5.192, 9.304], [-0.02, 3.223, 9.281], [-6.45, 5.172, 9.363], [-6.472, 3.199, 9.353], [-3.276, 3.189, 9.377], [-8.118, 2.591, 10.17], [-1.618, 2.58, 10.188], [-1.618, 0.592, 10.239], [-8.082, 0.616, 10.275], [-4.888, 2.519, 10.274], [-4.808, 0.55, 10.313], [-8.474, 3.278, 11.989], [-4.369, 5.138, 12.073], [-1.452, 3.064, 12.108], [-1.679, 0.239, 12.125], [-5.122, 3.191, 12.131], [-8.204, 0.261, 12.152], [-0.045, 3.127, 13.12], [-5.093, 3.073, 13.851], [-0.163, 0.468, 14.059], [-2.694, 1.8, 14.076], [-2.79, 4.418, 14.142], [-7.547, 1.816, 14.189], [-5.102, 0.614, 14.253], [-7.424, 4.422, 14.27], [-1.032, 1.806, 16.32], [-1.065, 4.417, 16.336], [-3.476, 0.518, 16.318], [-5.869, 4.426, 16.44], [-3.453, 3.087, 16.363], [-5.952, 1.832, 16.452], [-8.338, 3.135, 16.418], [-8.327, 0.51, 16.397], [-1.945, 3.117, 18.552], [-6.846, 3.122, 18.587], [-6.788, 0.497, 18.63], [-1.928, 0.511, 18.547], [-4.328, 4.423, 18.611], [-9.247, 4.43, 18.623], [-4.345, 1.806, 18.603], [-9.245, 1.814, 18.619], [-0.348, 0.501, 20.875], [-5.164, 0.51, 20.841], [-5.216, 3.108, 20.8], [-0.359, 3.126, 20.886], [-2.754, 1.817, 20.809], [-7.676, 1.809, 20.823], [-2.76, 4.426, 20.818], [-7.657, 4.418, 20.83]]}, "structure_relaxed_in_r2scan": {"lattice_angstrom": [[0.0, 5.226, 0.0], [-9.716, 0.0, 0.0], [-2.288, 0.008, 39.372]], "species": ["V", "Pd", "Pd", "Pd", "Pd", "V", "Pd", "Pd", "Pd", "Pd", "Pd", "Pd", "Pd", "Pd", "V", "V", "Zn", "O", "O", "Zn", "Zn", "O", "O", "Zn", "O", "O", "Zn", "Zn", "O", "O", "Zn", "O", "Zn", "Zn", "O", "Zn", "Zn", "O", "O", "Zn", "O", "O", "O", "Zn", "Zn", "Zn", "Zn", "O", "Zn", "O", "Zn", "O", "Zn", "O", "Zn", "O", "Zn", "O", "Zn", "O", "Zn", "O", "Zn", "O", "Zn", "O", "Zn", "O", "Zn", "O", "Zn", "O", "Zn", "O", "Zn", "O", "Zn", "O", "Zn", "O", "Zn", "O", "Zn", "O", "Zn", "O", "Zn", "O", "Zn", "O", "Zn", "O", "Zn", "O", "Zn", "Zn", "Zn", "O", "O", "O", "Zn", "O", "O", "Zn", "Zn", "O", "Zn", "Zn", "O", "Zn", "O", "O", "Zn", "Zn", "O", "O", "Zn", "O", "O", "Zn", "O", "Zn", "O", "Zn", "V", "V", "Pd", "Pd", "Pd", "Pd", "Pd", "Pd", "Pd", "Pd", "V", "Pd", "Pd", "Pd", "Pd", "V", "V", "V", "Pd", "Pd", "Pd", "Pd", "Pd", "Pd", "V", "V", "Pd", "Pd", "Pd", "Pd", "Pd", "Pd"], "cartesian_positions_angstrom": [[-1.364, 3.118, -16.346], [-1.358, 0.532, -16.384], [-3.734, 4.446, -16.408], [-6.26, 0.449, -16.334], [-3.846, 1.805, -16.413], [-6.227, 3.108, -16.29], [-8.616, 1.791, -16.318], [-8.684, 4.415, -16.269], [-2.322, 1.78, -14.24], [-4.611, 3.204, -14.253], [-2.164, 4.41, -14.156], [-6.945, 1.772, -14.108], [-7.034, 4.384, -14.061], [-9.562, 3.021, -14.057], [-4.628, 0.472, -13.907], [-9.622, 0.52, -13.2], [-1.496, 2.841, -12.162], [-4.586, 0.565, -12.176], [-8.28, 0.412, -12.09], [-8.038, 2.86, -12.126], [-5.4, 2.525, -12.089], [-1.202, 0.672, -12.014], [-4.914, 3.155, -10.329], [-4.826, 5.127, -10.329], [-1.636, 3.226, -10.284], [-8.114, 3.196, -10.232], [-8.109, 5.186, -10.186], [-1.595, 5.207, -10.226], [-6.434, 0.567, -9.387], [-3.243, 0.576, -9.374], [-3.27, 2.552, -9.387], [-9.707, 0.601, -9.272], [-0.033, 2.569, -9.309], [-6.496, 2.544, -9.289], [-3.251, 3.208, -7.527], [-6.464, 5.195, -7.471], [-3.241, 5.19, -7.478], [-0.011, 3.218, -7.461], [-6.48, 3.216, -7.467], [-9.718, 5.193, -7.405], [-4.852, 0.612, -6.553], [-8.075, 0.613, -6.542], [-1.639, 0.613, -6.539], [-1.645, 2.593, -6.538], [-4.848, 2.592, -6.533], [-8.105, 2.592, -6.522], [-4.858, 0.002, -4.664], [-4.857, 3.246, -4.683], [-1.622, -0.001, -4.656], [-1.622, 3.244, -4.684], [-8.094, 0.001, -4.656], [-8.098, 3.248, -4.674], [-6.478, 2.62, -3.74], [-6.478, 0.64, -3.74], [-3.239, 2.62, -3.74], [-3.239, 0.64, -3.74], [0.0, 2.62, -3.74], [0.0, 0.64, -3.74], [-3.239, 0.008, -1.87], [-3.239, 3.253, -1.87], [0.0, 0.008, -1.87], [0.0, 3.253, -1.87], [-6.478, 0.008, -1.87], [-6.478, 3.253, -1.87], [-4.858, 2.62, -0.935], [-4.858, 0.64, -0.935], [-1.619, 2.62, -0.935], [-1.619, 0.64, -0.935], [-8.097, 2.62, -0.935], [-8.097, 0.64, -0.935], [-1.619, 0.008, 0.935], [-1.619, 3.253, 0.935], [-8.097, 0.008, 0.935], [-8.097, 3.253, 0.935], [-4.858, 0.008, 0.935], [-4.858, 3.253, 0.935], [-3.239, 2.62, 1.87], [-3.239, 0.64, 1.87], [0.0, 2.62, 1.87], [0.0, 0.64, 1.87], [-6.478, 2.62, 1.87], [-6.478, 0.64, 1.87], [0.0, 0.008, 3.74], [0.0, 3.253, 3.74], [-6.478, 0.008, 3.74], [-6.478, 3.253, 3.74], [-3.239, 0.008, 3.74], [-3.239, 3.253, 3.74], [-1.623, 2.616, 4.658], [-1.619, 0.637, 4.674], [-8.094, 2.613, 4.657], [-8.094, 0.633, 4.684], [-4.859, 2.617, 4.666], [-4.86, 0.635, 4.683], [-1.612, 5.212, 6.524], [-4.868, 5.211, 6.535], [-8.072, 5.212, 6.54], [-8.078, 3.232, 6.539], [-1.642, 3.232, 6.542], [-4.864, 3.231, 6.553], [0.0, 2.588, 7.407], [-3.237, 0.612, 7.469], [-9.706, 0.613, 7.462], [-6.475, 2.585, 7.479], [-3.252, 2.591, 7.474], [-6.466, 0.603, 7.528], [-3.221, 5.17, 9.293], [-9.686, 5.194, 9.312], [-0.012, 3.225, 9.273], [-6.447, 5.177, 9.39], [-6.474, 3.201, 9.374], [-3.284, 3.192, 9.388], [-8.124, 2.607, 10.226], [-1.609, 2.586, 10.192], [-1.604, 0.598, 10.237], [-8.082, 0.626, 10.288], [-4.892, 2.528, 10.331], [-4.804, 0.555, 10.334], [-8.516, 3.295, 12.018], [-4.321, 5.153, 12.095], [-1.442, 3.07, 12.089], [-1.682, 0.252, 12.131], [-5.132, 3.193, 12.18], [-8.221, 0.249, 12.167], [-0.096, 3.15, 13.199], [-5.094, 3.096, 13.91], [-0.158, 0.441, 14.061], [-2.688, 1.786, 14.068], [-2.774, 4.4, 14.119], [-7.544, 1.814, 14.163], [-5.109, 0.6, 14.263], [-7.408, 4.41, 14.25], [-1.041, 1.814, 16.285], [-1.098, 4.417, 16.323], [-3.494, 0.507, 16.299], [-5.878, 4.427, 16.423], [-3.459, 3.077, 16.345], [-5.982, 1.843, 16.42], [-8.361, 3.15, 16.395], [-8.359, 0.516, 16.354], [-1.945, 3.123, 18.554], [-6.834, 3.125, 18.589], [-6.794, 0.496, 18.609], [-1.92, 0.522, 18.526], [-4.324, 4.42, 18.581], [-9.242, 4.436, 18.598], [-4.353, 1.797, 18.567], [-9.241, 1.818, 18.587], [-0.348, 0.509, 20.83], [-5.174, 0.512, 20.796], [-5.213, 3.106, 20.777], [-0.371, 3.139, 20.86], [-2.764, 1.823, 20.784], [-7.687, 1.806, 20.804], [-2.768, 4.431, 20.799], [-7.652, 4.408, 20.818]]}}], "notes_on_the_results": {"notes": ["at electron barriers under 0.37 eV the Fermi level is inside r²SCAN's own conduction band, whose electrons may hold the barrier up"]}, "run_times": ["structure search with the learned potential PET-MAD (156 atoms): 778 s on 16 vCPUs (AMD EPYC).", "r²SCAN relaxation in our DFT code (156 atoms): 259 s on 16 vCPUs (AMD EPYC).", "r²SCAN single point in our DFT code (156 atoms): 1,379 s on 16 vCPUs (AMD EPYC)."]}